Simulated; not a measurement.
{"series": "Ions by the loss of Br from FeBr(CO)ₙ, in the gas", "what_changes": "the number of CO ligands, n", "about": "These values are gathered from the members' own records, and the series may have further members that aren't given here. A pair of members is compared in the methods that have both. The methods disagree on it if two put it in opposite orders, each by more than any stated margin, and it's otherwise too close to tell if one is within that margin. Signs are counted likewise. A percentage is null where the mean size is within the margin. Agreement between methods doesn't show that they're right.", "quantities": [{"quantity": "the threshold at 0 K of dissociative attachment, with the electron on what is lost, in eV", "methods_and_checks": ["A threshold is the least energy that an electron has to bring for the parts at rest, with no barrier or resonance calculated, and a negative one means that the step gives out energy. Single points in PySCF, in a triple-zeta basis with diffuse functions (quadruple zeta for CCSD(T)), on ωB97X-D3(BJ) structures, with a shared spin–orbit shift and, unless the value is vertical, zero-point energy. A member may never have been made. Each ion has the lowest form that any start reached. Other isomers weren't searched for, and may lie lower. Thresholds of attachment aren't checked against measurements."], "members": [{"member": "e⁻ + FeBr → Fe + Br⁻", "note": "The methods disagree on the spin of FeBr: the quartet is lower in ωB97M-V, by up to 0.17 eV. The relaxed FeBr is taken as the sextet in every method.", "ωB97M-V": -0.58, "PBE0-D3(BJ)": -0.16, "r²SCAN-D4": -0.01, "B2GP-PLYP-D3(BJ)": -0.43, "CCSD(T)": -0.43}, {"member": "e⁻ + FeBr(CO) → Fe(CO) + Br⁻", "note": "The methods disagree on the spin of Fe(CO): in CCSD(T) the triplet, at the anion's structure, is 0.06 eV below the relaxed quintet that is given, in electronic energy. The methods disagree on the spin of Fe(CO): the triplet is lower in ωB97M-V, by up to 0.18 eV. The relaxed Fe(CO) is taken as the quintet in every method.", "ωB97M-V": 1.13, "PBE0-D3(BJ)": 1.02, "r²SCAN-D4": 0.98, "B2GP-PLYP-D3(BJ)": 1.14, "CCSD(T)": 1.11}, {"member": "e⁻ + FeBr(CO)2 → Fe(CO)2 + Br⁻", "note": "The methods disagree on the spin of FeBr(CO)2: the doublet is lower in r²SCAN-D4 and B2GP-PLYP-D3(BJ), by up to 0.14 eV. The relaxed FeBr(CO)2 is taken as the quartet in every method. The double hybrid lies 0.70 eV outside the other functionals' range for this value. Either side may be wrong, as where one determinant describes a species badly. Its own record has more doubts.", "ωB97M-V": 0.43, "PBE0-D3(BJ)": 0.43, "r²SCAN-D4": 0.51, "B2GP-PLYP-D3(BJ)": -0.28, "CCSD(T)": 0.18}, {"member": "e⁻ + FeBr(CO)3 → Fe(CO)3 + Br⁻", "note": "The methods disagree on the spin of FeBr(CO)3: the quartet is lower in ωB97M-V, by up to 0.05 eV. The relaxed FeBr(CO)3 is taken as the doublet in every method. In the reference determinant of CCSD(T), Fe(CO)3 is a mixture of spins (⟨S²⟩ is 2.20, against 2.00 for a pure triplet), which makes CCSD(T) and B2GP-PLYP-D3(BJ) less sure.", "ωB97M-V": -0.16, "PBE0-D3(BJ)": -0.26, "r²SCAN-D4": -0.34, "B2GP-PLYP-D3(BJ)": -0.14, "CCSD(T)": -0.15}, {"member": "e⁻ + FeBr(CO)4 → Fe(CO)4 + Br⁻", "note": "The methods disagree on the spin of Fe(CO)4: the singlet is lower in B2GP-PLYP-D3(BJ), by up to 1.11 eV. The relaxed Fe(CO)4 is taken as the triplet in every method. In the reference determinant of B2GP-PLYP-D3(BJ), Fe(CO)4 is a mixture of spins (⟨S²⟩ is 2.44, against 2.00 for a pure triplet), which makes B2GP-PLYP-D3(BJ) less sure.", "ωB97M-V": -0.54, "PBE0-D3(BJ)": -0.61, "r²SCAN-D4": -0.67, "B2GP-PLYP-D3(BJ)": -0.49}], "agreement": {"margin": 0.05, "all methods": {"on_each_member's_sign": {"agree": 3, "disagree": 1, "too_close_to_tell": 1}, "on_each_pair's_order": {"agree": 7, "disagree": 2, "too_close_to_tell": 1}}, "PBE0-D3(BJ) against ωB97M-V": {"on_each_member's_sign": {"agree": 5, "disagree": 0}, "on_each_pair's_order": {"agree": 8, "disagree": 1, "too_close_to_tell": 1}, "mean_difference": 0.028, "mean_absolute_difference_as_percent_of_the_mean_size": 24.6, "mean_absolute_difference_in_changes_between_members_as_percent_of_their_mean_size": 26.4}, "r²SCAN-D4 against ωB97M-V": {"on_each_member's_sign": {"agree": 4, "disagree": 0, "too_close_to_tell": 1}, "on_each_pair's_order": {"agree": 8, "disagree": 1, "too_close_to_tell": 1}, "mean_difference": 0.038, "mean_absolute_difference_as_percent_of_the_mean_size": 39.1, "mean_absolute_difference_in_changes_between_members_as_percent_of_their_mean_size": 39.4}, "B2GP-PLYP-D3(BJ) against ωB97M-V": {"on_each_member's_sign": {"agree": 4, "disagree": 1}, "on_each_pair's_order": {"agree": 8, "disagree": 1, "too_close_to_tell": 1}, "mean_difference": -0.096, "mean_absolute_difference_as_percent_of_the_mean_size": 33.1, "mean_absolute_difference_in_changes_between_members_as_percent_of_their_mean_size": 40.1}, "CCSD(T) against ωB97M-V": {"on_each_member's_sign": {"agree": 4, "disagree": 0}, "on_each_pair's_order": {"agree": 6, "disagree": 0}, "mean_difference": -0.0275, "mean_absolute_difference_as_percent_of_the_mean_size": 18.7, "mean_absolute_difference_in_changes_between_members_as_percent_of_their_mean_size": 21.5}}}, {"quantity": "the threshold at 0 K of dissociative ionisation, in eV", "methods_and_checks": ["A threshold is the least energy that an electron has to bring for the parts at rest, with no barrier or resonance calculated, and a negative one means that the step gives out energy. Single points in PySCF, in a triple-zeta basis with diffuse functions (quadruple zeta for CCSD(T)), on ωB97X-D3(BJ) structures, with a shared spin–orbit shift and, unless the value is vertical, zero-point energy. A member may never have been made. Each ion has the lowest form that any start reached. Other isomers weren't searched for, and may lie lower. The check that follows covers only the members that are marked as within it. On 16 measured thresholds of dissociative ionisation (of halomethanes, three hydrides and three carbonyls), ωB97M-V is off by a mean of 0.25 eV (2.1%), which passes the limit of 3% that was set beforehand, as do its trends."], "members": [{"member": "e⁻ + FeBr → Fe⁺ + Br + 2 e⁻", "note": "The methods disagree on the spin of FeBr: the quartet is lower in ωB97M-V, by up to 0.17 eV. The relaxed FeBr is taken as the sextet in every method. The methods disagree on the spin of Fe⁺: the quartet is lower in ωB97M-V, by up to 0.13 eV. The relaxed Fe⁺ is taken as the sextet in every method. Its own record has more doubts.", "ωB97M-V": 10.72, "PBE0-D3(BJ)": 10.76, "r²SCAN-D4": 11.05, "B2GP-PLYP-D3(BJ)": 10.6, "CCSD(T)": 10.7}, {"member": "e⁻ + FeBr(CO) → Fe(CO)⁺ + Br + 2 e⁻", "note": "ωB97M-V is 0.41 eV from CCSD(T) for this value, so the main value is unsure.", "ωB97M-V": 10.66, "PBE0-D3(BJ)": 10.99, "r²SCAN-D4": 11.37, "B2GP-PLYP-D3(BJ)": 10.98, "CCSD(T)": 11.06}, {"member": "e⁻ + FeBr(CO)2 → Fe(CO)2⁺ + Br + 2 e⁻", "note": "The methods disagree on the spin of FeBr(CO)2: the doublet is lower in r²SCAN-D4 and B2GP-PLYP-D3(BJ), by up to 0.14 eV. The relaxed FeBr(CO)2 is taken as the quartet in every method. In the reference determinant of B2GP-PLYP-D3(BJ), FeBr(CO)2 is a mixture of spins (⟨S²⟩ is 4.08, against 3.75 for a pure quartet), which makes B2GP-PLYP-D3(BJ) less sure.", "ωB97M-V": 9.94, "PBE0-D3(BJ)": 10.1, "r²SCAN-D4": 10.48, "B2GP-PLYP-D3(BJ)": 9.79, "CCSD(T)": 10.09}, {"member": "e⁻ + FeBr(CO)3 → Fe(CO)3⁺ + Br + 2 e⁻", "note": "The methods disagree on the spin of FeBr(CO)3: the quartet is lower in ωB97M-V, by up to 0.05 eV. The relaxed FeBr(CO)3 is taken as the doublet in every method. ωB97M-V is 0.58 eV from CCSD(T) for this value, so the main value is unsure. Its own record has more doubts.", "ωB97M-V": 9.69, "PBE0-D3(BJ)": 10.05, "r²SCAN-D4": 10.83, "B2GP-PLYP-D3(BJ)": 10.4, "CCSD(T)": 10.27}, {"member": "e⁻ + FeBr(CO)4 → Fe(CO)4⁺ + Br + 2 e⁻", "note": "The methods disagree on the spin of Fe(CO)4⁺: the quartet is lower in ωB97M-V, by up to 0.05 eV. The relaxed Fe(CO)4⁺ is taken as the doublet in every method.", "ωB97M-V": 9.65, "PBE0-D3(BJ)": 9.94, "r²SCAN-D4": 10.4, "B2GP-PLYP-D3(BJ)": 10.3}], "agreement": {"margin": 0.05, "all methods": {"on_each_member's_sign": {"agree": 5, "disagree": 0}, "on_each_pair's_order": {"agree": 6, "disagree": 3, "too_close_to_tell": 1}}, "PBE0-D3(BJ) against ωB97M-V": {"on_each_member's_sign": {"agree": 5, "disagree": 0}, "on_each_pair's_order": {"agree": 7, "disagree": 1, "too_close_to_tell": 2}, "mean_difference": 0.236, "mean_absolute_difference_as_percent_of_the_mean_size": 2.3, "mean_absolute_difference_in_changes_between_members_as_percent_of_their_mean_size": 26.0}, "r²SCAN-D4 against ωB97M-V": {"on_each_member's_sign": {"agree": 5, "disagree": 0}, "on_each_pair's_order": {"agree": 7, "disagree": 2, "too_close_to_tell": 1}, "mean_difference": 0.694, "mean_absolute_difference_as_percent_of_the_mean_size": 6.8, "mean_absolute_difference_in_changes_between_members_as_percent_of_their_mean_size": 58.8}, "B2GP-PLYP-D3(BJ) against ωB97M-V": {"on_each_member's_sign": {"agree": 5, "disagree": 0}, "on_each_pair's_order": {"agree": 6, "disagree": 3, "too_close_to_tell": 1}, "mean_difference": 0.282, "mean_absolute_difference_as_percent_of_the_mean_size": 3.8, "mean_absolute_difference_in_changes_between_members_as_percent_of_their_mean_size": 80.1}, "CCSD(T) against ωB97M-V": {"on_each_member's_sign": {"agree": 4, "disagree": 0}, "on_each_pair's_order": {"agree": 4, "disagree": 2}, "mean_difference": 0.277, "mean_absolute_difference_as_percent_of_the_mean_size": 2.8, "mean_absolute_difference_in_changes_between_members_as_percent_of_their_mean_size": 53.8}}}, {"quantity": "the threshold at 0 K of dissociative attachment, with the electron on what remains, in eV", "methods_and_checks": ["A threshold is the least energy that an electron has to bring for the parts at rest, with no barrier or resonance calculated, and a negative one means that the step gives out energy. Single points in PySCF, in a triple-zeta basis with diffuse functions (quadruple zeta for CCSD(T)), on ωB97X-D3(BJ) structures, with a shared spin–orbit shift and, unless the value is vertical, zero-point energy. A member may never have been made. Each ion has the lowest form that any start reached. Other isomers weren't searched for, and may lie lower. Thresholds of attachment aren't checked against measurements."], "members": [{"member": "e⁻ + FeBr → Fe⁻ + Br", "note": "The methods disagree on the spin of FeBr: the quartet is lower in ωB97M-V, by up to 0.17 eV. The relaxed FeBr is taken as the sextet in every method. ωB97M-V is 0.36 eV from CCSD(T) for this value, so the main value is unsure. Its own record has more doubts.", "ωB97M-V": 2.55, "PBE0-D3(BJ)": 2.87, "r²SCAN-D4": 2.85, "B2GP-PLYP-D3(BJ)": 2.74, "CCSD(T)": 2.9}, {"member": "e⁻ + FeBr(CO) → Fe(CO)⁻ + Br", "note": "In ωB97M-V, Fe(CO)⁻ is a mixture of spins (⟨S²⟩ is 4.17, against 3.75 for a pure quartet), and no energy is corrected for that.", "ωB97M-V": 3.39, "PBE0-D3(BJ)": 3.45, "r²SCAN-D4": 3.42, "B2GP-PLYP-D3(BJ)": 3.65, "CCSD(T)": 3.17}, {"member": "e⁻ + FeBr(CO)2 → Fe(CO)2⁻ + Br", "note": "The methods disagree on the spin of FeBr(CO)2: the doublet is lower in r²SCAN-D4 and B2GP-PLYP-D3(BJ), by up to 0.14 eV. The relaxed FeBr(CO)2 is taken as the quartet in every method. The methods disagree on the spin of Fe(CO)2⁻: the quartet is lower in r²SCAN-D4, by up to 0.31 eV. The relaxed Fe(CO)2⁻ is taken as the doublet in every method. Its own record has more doubts.", "ωB97M-V": 2.79, "PBE0-D3(BJ)": 2.67, "r²SCAN-D4": 2.61, "B2GP-PLYP-D3(BJ)": 2.81, "CCSD(T)": 2.6}, {"member": "e⁻ + FeBr(CO)3 → Fe(CO)3⁻ + Br", "note": "The methods disagree on the spin of FeBr(CO)3: the quartet is lower in ωB97M-V, by up to 0.05 eV. The relaxed FeBr(CO)3 is taken as the doublet in every method. The methods disagree on the spin of Fe(CO)3⁻: the quartet is lower in B2GP-PLYP-D3(BJ), by up to 0.21 eV. The relaxed Fe(CO)3⁻ is taken as the doublet in every method. Its own record has more doubts.", "ωB97M-V": 1.71, "PBE0-D3(BJ)": 1.42, "r²SCAN-D4": 1.08, "B2GP-PLYP-D3(BJ)": 1.61, "CCSD(T)": 1.36}, {"member": "e⁻ + FeBr(CO)4 → Fe(CO)4⁻ + Br", "note": "In the reference determinant of B2GP-PLYP-D3(BJ), Fe(CO)4⁻ is a mixture of spins (⟨S²⟩ is 1.73, against 0.75 for a pure doublet), which makes B2GP-PLYP-D3(BJ) less sure.", "ωB97M-V": 0.77, "PBE0-D3(BJ)": 0.47, "r²SCAN-D4": 0.08, "B2GP-PLYP-D3(BJ)": 0.67}], "agreement": {"margin": 0.05, "all methods": {"on_each_member's_sign": {"agree": 5, "disagree": 0}, "on_each_pair's_order": {"agree": 9, "disagree": 1}}, "PBE0-D3(BJ) against ωB97M-V": {"on_each_member's_sign": {"agree": 5, "disagree": 0}, "on_each_pair's_order": {"agree": 9, "disagree": 1}, "mean_difference": -0.066, "mean_absolute_difference_as_percent_of_the_mean_size": 9.7, "mean_absolute_difference_in_changes_between_members_as_percent_of_their_mean_size": 25.2}, "r²SCAN-D4 against ωB97M-V": {"on_each_member's_sign": {"agree": 5, "disagree": 0}, "on_each_pair's_order": {"agree": 9, "disagree": 1}, "mean_difference": -0.234, "mean_absolute_difference_as_percent_of_the_mean_size": 16.3, "mean_absolute_difference_in_changes_between_members_as_percent_of_their_mean_size": 41.8}, "B2GP-PLYP-D3(BJ) against ωB97M-V": {"on_each_member's_sign": {"agree": 5, "disagree": 0}, "on_each_pair's_order": {"agree": 10, "disagree": 0}, "mean_difference": 0.054, "mean_absolute_difference_as_percent_of_the_mean_size": 6.0, "mean_absolute_difference_in_changes_between_members_as_percent_of_their_mean_size": 16.0}, "CCSD(T) against ωB97M-V": {"on_each_member's_sign": {"agree": 4, "disagree": 0}, "on_each_pair's_order": {"agree": 5, "disagree": 1}, "mean_difference": -0.102, "mean_absolute_difference_as_percent_of_the_mean_size": 10.6, "mean_absolute_difference_in_changes_between_members_as_percent_of_their_mean_size": 40.3}}}]}